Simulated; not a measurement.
{"step": "Mo(CH2CHCH2)(CO)* → Mo(CO)* + CH2CHCH2*", "face": "Mo(321)", "about": "Part of a network of reactions for the thermal atomic layer deposition of Mo on itself. The slab was cut from the crystal at rev-vdW-DF2's lattice (a = 3.149 Å), and is 8.2 Å thick, with its lowest 45% of atoms held. It has narrow (110) terraces, between close-packed steps. In rev-vdW-DF2's tests of this slab with Cl, CO and an adatom, a finer k-mesh than the energies' moved an energy of adsorption by up to 0.02 eV (0.9%), a wider cell (where the site was the same) by 0.010 eV (0.5%), and more held layers by 0.007 eV (0.4%), where the percentages are of those energies' mean size.", "method": "Plane-wave PAW DFT in our DFT code. rev-vdW-DF2 made the structures and vibrations, from starts that learned potentials proposed, and r²SCAN+rVV10, optB88-vdW and RPBE are single points on those structures. optB88-vdW is close kin to rev-vdW-DF2, so their agreement shows little, and RPBE has no dispersion, so it binds large fragments too weakly. A star marks what is adsorbed. Each fragment is alone in its cell on a clean face, where a film that grows is crowded and rough. Energies are electronic, with no zero-point energy unless they say so. The slab is Mo66, with its lowest 30 atoms held, in a cell of 1.11 nm² by 25 Å, with a dipole correction. Its k-mesh is 2×2 shifted for structures and 3×3 for energies, which are extrapolated from a Gaussian smearing of 0.2 eV. Each energy had a search for lower electronic states. rev-vdW-DF2's also tested for a magnet, and the other methods have spin only where it found one. Wavenumbers are with the slab held still, so by the reduced mass the stretch of a bond to one of its atoms is too low, by up to about half where that atom is much the lighter. Reactants and products are each at their lowest found, and apart, from runs that aren't among those timed here. Atoms count as bonded within 1.22 times the sum of their covalent radii plus 0.1 Å, and hollows of different stacking aren't told apart.", "search": "The learned potential PET-MAD began 32 scans, and refined the lowest, which it also tried at 24 other places. Another learned potential climbed from 32 copies of the lowest tops. DFT tried 2 of the lowest paths, and a lower one may exist. Moves between sites and conformers are taken to be faster than the step. One calculator jumped between all these structures, which is the likely cause of any warning on its trajectory's energy.", "known_errors": ["Against 15 barriers of small molecules on Ru, Rh, Ir and NiAl, derived from measurements (three are those of functionals that match molecular beams, one of them RPBE), the mean absolute error was 0.41 eV (46% of the mean size) in rev-vdW-DF2, 0.50 (55%) in r²SCAN+rVV10, 0.35 (39%) in optB88-vdW and 0.16 (18%) in RPBE. On average rev-vdW-DF2 put the 7 from the gas 0.56 eV (77%) too low, the 5 splittings on the surface 0.29 eV (31%) too low and the 3 recombinations 0.28 eV (22%) too high. In rev-vdW-DF2, 29 differences between them of over 0.2 eV (0.87 on average) were 58% off, and 86% had the right sign. So rev-vdW-DF2 missed our pass mark (0.2 eV and 25%, with differences under 50% off and 85% right in sign). RPBE met it. Trends between faces are barely tested. No measured case had a halogen, a precursor or a large ligand, or was on Mo or a silicide.", "In all 26 whole reactions that were checked against tabulated enthalpies (of metal halides, carbonyls and RuO₄), all four methods put the way from the gaseous precursor to the film too far uphill, by a mean 1.6 to 1.9 eV a molecule (47% to 57% of the mean size). Their spread doesn't show this error, and how it's shared among the steps is unknown.", "A random 162 steps were searched again on PET-MAD alone, about three times as hard and from another seed. In rev-vdW-DF2 its top was over 0.1 eV lower (about 14% of a typical barrier) in 24, and that much higher in 11. Only 10 of the lower ones were converged saddles that lead to the products, and those were at most 0.5 eV lower.", "As a test of the program alone, VASP made r²SCAN+rVV10 single points on the same structures for 1099 steps of smaller fragments without spin. Its barriers differed from our DFT code's by a mean 0.004 eV (0.6% of their mean size), and by at most 0.03."], "outcome": "The top is a saddle that was converged on DFT's forces, with a negative curvature along its mode. DFT relaxations from its two sides gave the structures before and after it. Those could stop at 0.05 eV/Å, so either may be a shelf and no true minimum.", "top_above_the_reactants_eV": {"rev-vdW-DF2": 0.57, "r²SCAN+rVV10": 0.59, "optB88-vdW": 0.64, "RPBE": 0.75, "range": "0.18 eV, 28% of their mean size (0.07 eV without RPBE)"}, "reaction_energy_eV": {"rev-vdW-DF2": 0.13, "r²SCAN+rVV10": 0.14, "optB88-vdW": 0.14, "RPBE": 0.15, "range": "0.02 eV, 14% of their mean size (0.01 eV without RPBE)", "signs": "agree"}, "rates": {"about": "By transition-state theory, at kT/h over the highest in free energy of the top and the two sides, with no tunnelling, diffusion or count of equivalent paths. Where two fragments meet, a constant is per site, and is to be multiplied by both coverages. The adsorbate's atoms vibrate harmonically on a rigid slab, with imaginary modes and those under 50 cm⁻¹ raised to that, which understates the entropy of what is loosely bound.", "°C": [200, 300, 400], "forward": {"rev-vdW-DF2_zero_point_change_to_the_top_eV": -0.03, "rev-vdW-DF2_prefactor_over_the_top_at_300_°C_per_s": "2.2e+12", "log10_rate_constant_per_s": {"rev-vdW-DF2": [6.6, 7.6, 8.3], "r²SCAN+rVV10": [6.4, 7.5, 8.2], "optB88-vdW": [5.8, 7.0, 7.8], "RPBE": [4.7, 6.0, 7.0], "range": [1.9, 1.6, 1.3], "range_without_RPBE": [0.8, 0.6, 0.5]}}, "backward": {"rev-vdW-DF2_zero_point_change_to_the_top_eV": -0.04, "rev-vdW-DF2_prefactor_over_the_top_at_300_°C_per_s": "1.6e+12", "log10_rate_constant_per_s": {"rev-vdW-DF2": [8.0, 8.7, 9.2], "r²SCAN+rVV10": [7.9, 8.6, 9.2], "optB88-vdW": [7.2, 8.1, 8.7], "RPBE": [6.3, 7.3, 8.0], "range": [1.7, 1.4, 1.2], "range_without_RPBE": [0.8, 0.6, 0.5]}}}, "in_rev-vdW-DF2": {"apart": {"Mo(CH2CHCH2)(CO)*": "Mo to 6 Mo; C to 2 Mo; C to 1 Mo; C to 4 Mo; O to 3 Mo", "Mo(CO)*": "Mo to 6 Mo; C to 4 Mo; O to 3 Mo", "CH2CHCH2*": "C to 2 Mo (×2); C to 1 Mo"}, "along_the_path": {"before": {"eV_against_the_top_on_the_structures_mesh": -0.3, "parting_Mo1–C5_Å": 2.48, "bonded": "Mo to 6 Mo; C to 2 Mo (×2); C to 1 Mo; C to 4 Mo; O to 3 Mo"}, "top": {"eV_against_the_top_on_the_structures_mesh": 0.0, "parting_Mo1–C5_Å": 3.17, "bonded": "Mo to 6 Mo; C to 2 Mo (×2); C to 1 Mo; C to 4 Mo; O to 3 Mo"}, "after": {"eV_against_the_top_on_the_structures_mesh": -0.17, "parting_Mo1–C5_Å": 3.63, "bonded": "Mo to 6 Mo; C to 3 Mo (×2); C to 1 Mo; H to 1 Mo; C to 4 Mo; O to 3 Mo"}}, "at_the_top": {"bonds_to_the_slab_Å": {"Mo1–Mo(s)": [2.52, 2.58, 2.68, 2.94, 3.01, 3.02], "C2–Mo(s)": [2.31, 2.51], "C5–Mo(s)": [2.15], "C7–Mo(s)": [2.35, 2.44], "C10–Mo(s)": [2.14, 2.35, 2.35, 2.39], "O11–Mo(s)": [2.15, 2.35, 2.39]}, "own_bonds_Å": {"C2–C5": 1.48, "C5–C7": 1.48, "Mo1–C10": 2.1, "C10–O11": 1.41}, "bader_charge_e": -2.1, "bader_charges_e": {"Mo1": 0.27, "C2": -0.35, "C5": -0.2, "C7": -0.35, "C10": -0.43, "O11": -1.07}, "work_function_eV": {"clean": 4.45, "with_it": 3.98}, "d_band_centre_of_the_bonded_atoms_when_clean_eV": -0.19, "largest_move_of_a_slab_atom_Å": 0.14, "wavenumbers_cm-1": "80i 119 130 141 181 184 190 287 293 360 365 392 409 478 522 633 649 678 833 878 901 960 984 1083 1141 1249 1321 1370 2782 2838 2864 2938 2995", "structure_Å": "Mo1 0.00 0.00 0.79; C2 -0.62 -3.82 1.92; H3 0.34 -3.96 2.45; H4 -1.26 -4.71 2.04; C5 -1.27 -2.53 2.22; H6 -0.88 -1.87 3.00; C7 -2.64 -2.31 1.70; H8 -3.12 -1.41 2.15; H9 -3.34 -3.17 1.77; C10 -1.51 1.39 0.33; O11 -2.82 1.45 0.85; Mo(s) 1.14 -1.70 -1.42; Mo(s) -0.91 0.13 -1.56; Mo(s) 0.00 2.59 -0.61; Mo(s) 2.01 0.74 -0.66; Mo(s) -2.87 -0.55 0.04; Mo(s) -0.92 -2.43 0.10; Mo(s) 1.00 -4.36 0.08; Mo(s) -2.87 2.07 -1.45; Mo(s) -5.01 1.33 0.01"}}, "run_times": ["a search for a fragment's poses with the learned potential PET-MAD (77 atoms): 537 s on 16 vCPUs (AMD EPYC).", "a search for a step's saddles with the learned potential PET-MAD (77 atoms): 606 s on 16 vCPUs (Intel Xeon).", "rev-vdW-DF2 search for a saddle and its ends in our DFT code, with the learned potential PET-MAD choosing the steps (77 atoms): 1,443 s on 16 vCPUs (Intel Xeon).", "rev-vdW-DF2 relaxation of a slab in our DFT code (66 atoms): 29 s on 16 vCPUs (AMD EPYC).", "rev-vdW-DF2 single point on a slab in our DFT code, with a search for lower electronic states, 3 runs (66 to 77 atoms): 16 to 416 s each on 16 vCPUs (AMD EPYC, Intel Xeon).", "r²SCAN+rVV10 single point on a slab in our DFT code, with a search for lower electronic states, 2 runs (66 to 77 atoms): 117 to 411 s each on 16 vCPUs (AMD EPYC, Intel Xeon).", "optB88-vdW single point on a slab in our DFT code, with a search for lower electronic states, 2 runs (66 to 77 atoms): 36 to 72 s each on 16 vCPUs (AMD EPYC, Intel Xeon).", "RPBE single point on a slab in our DFT code, with a search for lower electronic states, 2 runs (66 to 77 atoms): 34 to 41 s each on 16 vCPUs (AMD EPYC).", "searches for saddles and their ends with a learned potential, and not DFT (77 atoms): 25 s on one shared H100.", "rev-vdW-DF2 force constants of an adsorbate by finite differences in our DFT code, 2 runs (77 atoms): 1,407 to 2,304 s each on 16 vCPUs (AMD EPYC, Intel Xeon)."]}